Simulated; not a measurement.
{"formula": "C18H18Br2N2O2", "space_group": "P-1", "property": "effective masses", "method": {"name": "r²SCAN+rVV10 without spin–orbit coupling or phonons, as the bare bands' conductivity masses, averaged over each edge's carriers at 300 K", "program": "The DFT code and BoltzTraP2 26.3.1"}, "notes": ["A carrier's mass is the harmonic mean over directions.", "The distance to the next band is the least at one k-point, among the states within 0.1 eV of the edge.", "The remaining notes are on the crystal's structure and ground state.", "In a crystal of molecules, the gap in r²SCAN+rVV10 was typically 35 to 45% narrower than by G₀W₀ in our tests."], "caution": "Some of these results are doubtful; see the notes after them.", "values": {"electron_mass_mₑ": 3.0, "electron_masses_by_direction_mₑ": {"at 4° from a": 1.3, "at 12° from the normal to the ab plane": 7.2, "at 12° from b": 9.7}, "electron_density_of_states_mass_mₑ": 5.2, "effective_density_of_conduction_states_at_300_K_per_cm3": 3e+20, "conduction_bottom_at": "Γ", "distance_to_the_next_conduction_band_eV": 0.01, "hole_mass_mₑ": 4.6, "hole_masses_by_direction_mₑ": {"at 13° from [10−1]": 3.1, "at 17° from [110]": 5.4, "at 26° from [1−11]": 7.0}, "hole_density_of_states_mass_mₑ": 4.6, "effective_density_of_valence_states_at_300_K_per_cm3": 2.4e+20, "valence_top_at": "Γ", "distance_to_the_next_valence_band_eV": 0.03}, "structure": {"cell": {"a": 5.001, "b": 8.162, "c": 10.482, "alpha": 95.71, "beta": 100.63, "gamma": 94.23}, "sites": [["C", "2i", 0.0228, 0.2395, 0.0226], ["C", "2i", 0.0578, 0.8343, 0.7646], ["C", "2i", 0.0728, 0.9899, 0.5687], ["C", "2i", 0.0909, 0.1314, 0.3675], ["C", "2i", 0.1184, 0.392, 0.847], ["C", "2i", 0.135, 0.671, 0.2263], ["C", "2i", 0.1962, 0.3459, 0.9715], ["C", "2i", 0.2257, 0.8273, 0.0551], ["C", "2i", 0.3049, 0.7828, 0.1797], ["H", "2i", 0.108, 0.1105, 0.628], ["H", "2i", 0.1319, 0.2504, 0.4294], ["H", "2i", 0.2505, 0.4775, 0.8084], ["H", "2i", 0.2733, 0.9461, 0.5658], ["H", "2i", 0.2902, 0.0892, 0.3592], ["H", "2i", 0.3126, 0.2019, 0.1827], ["H", "2i", 0.358, 0.9139, 0.0184], ["H", "2i", 0.3919, 0.3943, 0.0312], ["H", "2i", 0.4981, 0.8355, 0.2391], ["O", "2i", 0.3087, 0.8347, 0.7912], ["N", "2i", 0.1075, 0.201, 0.1505], ["Br", "2i", 0.2559, 0.6026, 0.3942]], "relaxed_in": "r²SCAN+rVV10", "starting_structure": "a measured one from the Crystallography Open Database"}, "ground_state": {"method": "r²SCAN+rVV10", "program": "dft", "energy_above_hull_meV_per_atom": 215, "magnetic_order": "none"}, "notes_on_the_results": {"notes": ["The remaining notes are on the crystal's structure and ground state.", "Its volume ends 7% smaller than in the measured structure from which it began. The calculation leaves out thermal and zero-point expansion."], "on_the_method": {"known_error": "We have no test on crystals of molecules or on bands as narrow as its holes', whose masses depend strongly on the functional, and whose real carriers often hop as small polarons."}}, "run_times": {"this_property": ["r²SCAN+rVV10 single point with band energies, 5 runs (42 atoms, 30 k-points): from 18 s (bands at 130 k-points) to 39 s (bands at 320 k-points) on 16 vCPUs (Intel Xeon), summing to 2.2 min.", "BoltzTraP2, band interpolation and Boltzmann transport (42 atoms, 6 bands, 471 irreducible k-points): 5 s on 4 vCPUs (Intel Xeon).", "Together these used 36 vCPU-minutes."]}}